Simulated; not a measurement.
{"formula": "BaAl2O4", "space_group": "Pnma", "property": "band gap under pressure", "method": {"name": "r²SCAN, from cells of slightly less and more volume with the shape and atoms relaxed, at 0 K", "program": "dft", "known_error": "In our tests of r²SCAN on nine mostly stiff crystals without moments, the gap's dE/d ln V was on average 1.0 eV from the measured one and its dE/dP 7 meV per GPa, though a soft crystal's error per GPa can be many times that."}, "notes": ["The remaining notes are on the crystal's structure and ground state.", "The gap in r²SCAN is typically 20 to 30% too narrow, by our tests."], "caution": "The crystal's structure or ground state is in some doubt; see the notes after the results.", "values": {"gap_slope_with_pressure_meV_per_GPa": 33.7, "gap_slope_with_log_volume_eV": -4.28, "least_direct_gap_slope_with_log_volume_eV": -4.27, "hydrostatic_bulk_modulus_GPa": 127}, "structure": {"cell": {"a": 9.163, "b": 2.928, "c": 12.28}, "sites": [["Ba", "4c", 0.2363, 0.25, 0.179], ["Al", "4c", 0.0878, 0.25, 0.428], ["Al", "4c", 0.0834, 0.25, 0.9171], ["O", "4c", 0.0594, 0.25, 0.5747], ["O", "4c", 0.2992, 0.25, 0.8851], ["O", "4c", 0.3864, 0.25, 0.5233], ["O", "4c", 0.4507, 0.25, 0.3218]], "relaxed_in": "r²SCAN", "starting_structure": "a guess, made by putting other elements into a known structure and scaling its cell"}, "ground_state": {"method": "r²SCAN", "program": "dft", "energy_above_hull_meV_per_atom": 321, "band_gap_eV": 3.47, "magnetic_order": "none"}, "notes_on_the_results": {"notes": ["With 2% less and more volume (steps of 0.02 in ln V), and the shape and atoms relaxed, the pressure changes by +2.66 and −2.42 GPa, which is a bulk modulus of 127 GPa. Each 1% of volume changes a by 0.19%, b by 0.25% and c by 0.57%.", "The r²SCAN gap changes by +86 meV when squeezed and by −85 meV when stretched, so dE/d ln V is −4.28 eV and dE/dP is 33.7 meV per GPa.", "The gap stays direct, so the least direct gap has nearly the same slope.", "The remaining notes are on the crystal's structure and ground state.", "The crystal's relaxation moved far from the starting structure.", "The crystal lies 321 meV per atom above another structure of this formula, a measured one (COD 2002225) in space group P6_3."]}, "run_times": {"this_property": ["r²SCAN relaxation in a fixed cell, 8 runs (28 atoms, 108 k-points): from 14 s (2 steps) to 31 s (5 steps) on 16 vCPUs (Intel Xeon), summing to 2.8 min.", "r²SCAN single point with band energies, 3 runs (28 atoms): from 8 s (32 k-points, bands at 33 k-points) to 8 s (28 k-points, bands at 34 k-points) on 16 vCPUs, summing to 24 s.", "Together these used 52 vCPU-minutes."]}}